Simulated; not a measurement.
{"formula": "CsRbHg2F8", "space_group": "I-4", "property": "electric field gradients and quadrupole couplings", "method": {"name": "r²SCAN", "program": "dft", "known_error": "These runs use the DFT code's usual PAW data, as the ground state did."}, "notes": ["The gradients are for atoms at rest. Vzz is the tensor's principal value of largest size. A coupling is the size of eQVzz/h, for the isotope's tabulated quadrupole moment Q (Stone, IAEA, INDC(NDS)-0833, 2021). A site's number counts its element's sites in the structure's order.", "Spin–orbit coupling is left out, which can move the gradients at and beside Hg. In our tests it moved some heavy elements' by next to nothing, and Bi's in Bi₂Se₃ by over half.", "The gradients are those of the magnetic state, whose order, uneven filling of the orbitals or slight distortion can give a site a gradient or an asymmetry that the structure's symmetry forbids. Where it makes a site's atoms differ, the largest is given. An NQR line leaves out the hyperfine field of that order, which would split it.", "The remaining notes are on the crystal's structure and ground state.", "r²SCAN can choose the wrong magnetic order, or give one to a crystal that really has none."], "values": {"sites": {"Cs": {"Vzz_1e21_V_per_m2": -4.67, "asymmetry": 0.0, "isotope": "133Cs", "quadrupole_coupling_size_MHz": 0.388, "highest_NQR_line_MHz": 0.083}, "Rb": {"Vzz_1e21_V_per_m2": -2.39, "asymmetry": 0.0, "isotope": "87Rb", "quadrupole_coupling_size_MHz": 7.73, "highest_NQR_line_MHz": 3.86}, "Hg1": {"Vzz_1e21_V_per_m2": 31.3, "asymmetry": 0.0, "Vzz_axis": "along c", "isotope": "201Hg", "quadrupole_coupling_size_MHz": 292, "highest_NQR_line_MHz": 146}, "Hg2": {"Vzz_1e21_V_per_m2": 24.9, "asymmetry": 0.0, "Vzz_axis": "along c", "isotope": "201Hg", "quadrupole_coupling_size_MHz": 233, "highest_NQR_line_MHz": 116}, "F1": {"Vzz_1e21_V_per_m2": 18.8, "asymmetry": 0.07}, "F2": {"Vzz_1e21_V_per_m2": 19.0, "asymmetry": 0.03}}}, "structure": {"cell": {"a": 6.507, "c": 10.178}, "sites": [["Cs", "2a", 0, 0, 0], ["Rb", "2c", 0, 0.5, 0.25], ["Hg", "2b", 0, 0, 0.5], ["Hg", "2d", 0, 0.5, 0.75], ["F", "8g", 0.0616, 0.3088, 0.5002], ["F", "8g", 0.1127, 0.7952, 0.747]], "relaxed_in": "r²SCAN", "starting_structure": "a calculated one from the Alexandria database"}, "ground_state": {"method": "r²SCAN", "program": "dft", "energy_above_hull_meV_per_atom": 8, "magnetic_order": "antiferromagnetic", "kind_of_order_is_decided_in_this_method": false}, "notes_on_the_results": {"notes": ["We haven't compared a gradient at Hg1 and Hg2 with measurement, so the known error doesn't cover it.", "The remaining notes are on the crystal's structure and ground state.", "At its size, the gap in r²SCAN is typically 20 to 40% too narrow, by our tests, and can be under half the real one."]}, "run_times": {"this_property": ["r²SCAN single point with electric field gradients (24 atoms, 108 k-points, spin-polarised): 40 s on 16 vCPUs (Intel Xeon)."]}}